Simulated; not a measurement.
{"formula": "AgBiTe2", "space_group": "R-3m", "property": "phonon spectrum", "method": {"name": "harmonic phonons by finite displacements in r²SCAN+rVV10", "program": "Our DFT code for the forces and phonopy 4.13 for the interpolation, with our own scripts for the force constants and sums", "known_error": "In our tests of r²SCAN, 11 of 136 crystals with a measured structure had an imaginary mode, and in 7 crystals whose lowest mode was at 20i to 73i cm⁻¹, VASP's lay within 9 cm⁻¹ of it."}, "notes": ["The force constants are from frozen waves at 8 distinct wavevectors, on a superlattice that is at least 17 Å across.", "The electrons are smeared by 0.15 eV, which weakens any anomaly that comes from the Fermi surface.", "The zone's boundary is listed only where a wave doubles the cell.", "In a metal an imaginary mode can depend on the functional: in our test on a compound without moments, one of about 70i cm⁻¹ in r²SCAN was a real 75 in PBEsol.", "The k-points can move a metal's low modes far: in our tests a denser mesh raised one by half in one metal, and made a large imaginary one real in another.", "The dispersion's lines are in the reciprocal axes of the conventional cell, and run from Γ up to the wave that doubles the primitive cell. A point with * is interpolated, which is least sure for the lowest branches, and can make a real mode imaginary.", "A negative frequency is an imaginary one.", "Wavevectors q are in the reciprocal axes of the conventional cell.", "The vibrations are calculated without spin–orbit coupling, which can shift them with such heavy atoms.", "The remaining notes are on the crystal's structure and ground state.", "r²SCAN+rVV10 puts Cu's and Ag's filled d levels too high, so such a compound's gap is typically 0.6 to 1.1 eV too narrow, and can close."], "caution": "Some of these results are doubtful; see the notes after them.", "structure": {"cell": {"a": 4.382, "c": 20.952}, "sites": [["Ag", "3a", 0, 0, 0], ["Bi", "3b", 0, 0, 0.5], ["Te", "6c", 0, 0, 0.2559]], "relaxed_in": "r²SCAN+rVV10", "starting_structure": "a calculated one from the Materials Project"}, "values": {"has_imaginary_modes": true, "most_imaginary_frequency_cm-1": -30, "most_imaginary_at": "q = (0, 0, 3/2)", "highest_frequency_cm-1": 138, "optical_frequencies_at_gamma_cm-1": [56, 66, 66, 72, 72, 97, 97, 120, 120], "frequencies_at_zone_boundary_cm-1": {"q = (0, 0, 3/2)": [-30, -30, 44, 44, 56, 56, 60, 65, 105, 105, 110, 138], "q = (0, 1/2, 1)": [28, 32, 49, 65, 67, 78, 88, 90, 90, 96, 117, 121], "q = (1/2, 0, 1/2)": [37, 47, 52, 53, 54, 58, 72, 86, 107, 110, 111, 115]}, "dispersion_cm-1": {"(ζ, 0, 0)": {"ζ = 0": [0, 0, 0, 56, 66, 66, 72, 72, 97, 97, 120, 120], "ζ = 3/8*": [34, 40, 51, 54, 58, 61, 79, 87, 93, 108, 112, 126], "ζ = 3/4": [26, 27, 39, 64, 69, 79, 80, 88, 93, 103, 107, 116], "ζ = 1*": [-15, -15, 41, 41, 46, 62, 62, 70, 104, 104, 108, 136], "ζ = 9/8*": [11, 23, 43, 51, 57, 57, 74, 78, 92, 104, 109, 130], "ζ = 3/2": [28, 32, 49, 65, 67, 78, 88, 90, 90, 96, 117, 121]}, "(ζ, ζ, 0)": {"ζ = 0": [0, 0, 0, 56, 66, 66, 72, 72, 97, 97, 120, 120], "ζ = 1/6*": [29, 37, 52, 53, 62, 72, 77, 90, 93, 101, 110, 121], "ζ = 1/4": [37, 39, 48, 63, 78, 86, 87, 89, 94, 98, 105, 115], "ζ = 1/3*": [37, 42, 54, 59, 62, 73, 81, 88, 95, 107, 110, 115], "ζ = 1/2": [28, 32, 49, 65, 67, 78, 88, 90, 90, 96, 117, 121]}, "(0, 0, ζ)": {"ζ = 0": [0, 0, 0, 56, 66, 66, 72, 72, 97, 97, 120, 120], "ζ = 3/8*": [7, 7, 19, 60, 60, 60, 70, 70, 99, 99, 113, 127], "ζ = 3/4*": [8, 8, 36, 47, 47, 66, 66, 68, 102, 102, 108, 133], "ζ = 9/8*": [-22, -22, 41, 41, 51, 60, 60, 70, 104, 104, 109, 137], "ζ = 3/2": [-30, -30, 44, 44, 56, 56, 60, 65, 105, 105, 110, 138]}}, "density_of_states": {"bin_width_cm-1": 10, "percent_of_modes": [0, 1, 3, 9, 9, 12, 13, 10, 9, 8, 13, 10, 3, 0], "percent_imaginary": 0.1}, "mean_frequency_cm-1": null, "zero_point_energy_meV_per_atom": null, "vibrational_entropy_J_per_K_mol_atoms": null, "isochoric_heat_capacity_J_per_K_mol_atoms": null}, "ground_state": {"method": "r²SCAN+rVV10", "program": "our DFT code", "energy_above_hull_meV_per_atom": 13, "magnetic_order": "none"}, "notes_on_the_results": {"notes": ["The imaginary modes weren't calculated again with more k-points, although too few can make one where the bands are steep.", "There are imaginary modes at 1 of the 8 wavevectors that were calculated. The lowest calculated mode is 30i cm⁻¹ at q = (0, 0, 3/2). It has 99% of its kinetic energy on Te, and moves the atoms mostly perpendicular to c. Te moves furthest. So the crystal, as calculated, would distort at 0 K, unless zero-point motion prevents it. Heat can make such a structure stable, which harmonic phonons can't show.", "The sums over the modes don't count as values, since they need every mode to be real. With every imaginary mode, which is 0.1% of all, taken as a real one of the same size, the sums over the zone give a mean frequency of 75 cm⁻¹, a zero-point energy of 13.9 meV per atom, and at 298 K an entropy of 52.7 and a heat capacity of 24.6 J/(K·mol of atoms).", "It's calculated as a metal, without LO–TO splitting, so if the real crystal has a gap, the top of each band of modes may be too low.", "The remaining notes are on the crystal's structure and ground state.", "Learned potentials relaxed some other structures of this formula and put them higher, and DFT didn't calculate them, so one may still be lower."]}, "run_times": {"this_property": ["Our DFT code, r²SCAN+rVV10 single point (4 atoms, 1,600 k-points): 18 s on 4 vCPUs (AMD EPYC).", "Our DFT code, r²SCAN+rVV10 single point, 33 runs: from 24 s (4 atoms, 1,600 k-points) to 2.2 min (16 atoms, 400 k-points) on 16 vCPUs (AMD EPYC), summing to 40 min.", "phonopy, phonon spectrum and thermal properties from given force constants (4 atoms): 2 s on 4 vCPUs (Intel Xeon).", "phonopy, phonon density of states from given force constants (4 atoms): 2 s on 4 vCPUs (Intel Xeon).", "phonopy, phonon dispersion from given force constants (4 atoms): 1 s on 4 vCPUs (Intel Xeon).", "Together these used 11 vCPU-hours."]}}